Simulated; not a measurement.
{"series": "AlN with n Y on cation sites, in a cell of 48 formula units, with the dopants filling whole columns along c, stress-free", "what_changes": "the number n", "about": "These values are gathered from the members' own records, and the series may have further members that aren't given here. A pair of members is compared in the methods that have both. The methods disagree on it if two put it in opposite orders, each by more than any stated margin, and it's otherwise too close to tell if one is within that margin. Signs are counted likewise. A percentage is null where the mean size is within the margin. Agreement between methods doesn't show that they're right.", "quantities": [{"quantity": "the rock salt phase's energy over the wurtzite phase's, in meV per formula unit", "methods_and_checks": ["DFT, from structures that the learned potential PET-MAD proposed. Each semilocal functional has its own relaxations, and any other method is a single point on those of r²SCAN+rVV10. Rock salt's cations are always quasi-random. The nearest checks against measurements follow, for r²SCAN+rVV10. The dopant's share past which rock salt is lower than wurtzite, against where it first appears in films: 33% off on 4 values (mark 25%). This missed our marks. It's 49% against 35 to 40% in AlScN, 37% against 58% in ZnMgO, and 19% against 30% in AlCrN."], "members": [{"member": "n = 0 (Al48N48)", "r²SCAN+rVV10": 300.9, "r²SCAN": 342.2, "PBEsol": 208.7, "LDA": 194.0, "HSE06": 290.4, "RPA@r²SCAN": 313.4}, {"member": "n = 4 (Al44Y4N48)", "r²SCAN+rVV10": 367.6, "r²SCAN": 409.0, "PBEsol": 263.8, "LDA": 255.2, "HSE06": 358.1}, {"member": "n = 8 (Al40Y8N48)", "r²SCAN+rVV10": 421.3, "r²SCAN": 461.8, "PBEsol": 313.7, "LDA": 309.1, "HSE06": 415.9}, {"member": "n = 12 (Al36Y12N48)", "r²SCAN+rVV10": 379.2, "r²SCAN": 415.2, "PBEsol": 285.4, "LDA": 280.7, "HSE06": 379.9}], "agreement": {"margin": 2.0, "all methods": {"on_each_member's_sign": {"agree": 4, "disagree": 0}, "on_each_pair's_order": {"agree": 6, "disagree": 0}}, "r²SCAN against r²SCAN+rVV10": {"on_each_member's_sign": {"agree": 4, "disagree": 0}, "on_each_pair's_order": {"agree": 6, "disagree": 0}, "mean_difference": 39.8, "mean_absolute_difference_as_percent_of_the_mean_size": 10.8, "mean_absolute_difference_in_changes_between_members_as_percent_of_their_mean_size": 4.6}, "PBEsol against r²SCAN+rVV10": {"on_each_member's_sign": {"agree": 4, "disagree": 0}, "on_each_pair's_order": {"agree": 6, "disagree": 0}, "mean_difference": -99.4, "mean_absolute_difference_as_percent_of_the_mean_size": 27.1, "mean_absolute_difference_in_changes_between_members_as_percent_of_their_mean_size": 15.1}, "LDA against r²SCAN+rVV10": {"on_each_member's_sign": {"agree": 4, "disagree": 0}, "on_each_pair's_order": {"agree": 6, "disagree": 0}, "mean_difference": -108.0, "mean_absolute_difference_as_percent_of_the_mean_size": 29.3, "mean_absolute_difference_in_changes_between_members_as_percent_of_their_mean_size": 12.6}, "HSE06 against r²SCAN+rVV10": {"on_each_member's_sign": {"agree": 4, "disagree": 0}, "on_each_pair's_order": {"agree": 6, "disagree": 0}, "mean_difference": -6.18, "mean_absolute_difference_as_percent_of_the_mean_size": 1.8, "mean_absolute_difference_in_changes_between_members_as_percent_of_their_mean_size": 10.1}}}, {"quantity": "the wurtzite phase's gap, in eV", "methods_and_checks": ["DFT, from structures that the learned potential PET-MAD proposed. Each semilocal functional has its own relaxations, and any other method is a single point on those of r²SCAN+rVV10. The gap counts a defect's level. The nearest checks against measurements follow. The HSE06 gap, against AlScN, AlBN, AlYN and ZnMgO films: 12% off on 13 values (mark 10%); the changes are 39% off; 7 of 8 go the right way. This missed our marks."], "members": [{"member": "n = 0 (Al48N48)", "r²SCAN+rVV10": 4.89, "r²SCAN": 4.9, "PBEsol": 4.11, "LDA": 4.42, "HSE06": 5.63, "G₀W₀@r²SCAN": 6.42}, {"member": "n = 4 (Al44Y4N48)", "r²SCAN+rVV10": 4.48, "r²SCAN": 4.5, "PBEsol": 3.79, "LDA": 4.0, "HSE06": 5.23}, {"member": "n = 8 (Al40Y8N48)", "r²SCAN+rVV10": 3.73, "r²SCAN": 3.76, "PBEsol": 3.25, "LDA": 3.23, "HSE06": 4.53}, {"member": "n = 12 (Al36Y12N48)", "r²SCAN+rVV10": 3.46, "r²SCAN": 3.49, "PBEsol": 2.94, "LDA": 3.0, "HSE06": 4.24}], "agreement": {"margin": 0.03, "all methods": {"on_each_member's_sign": {"agree": 4, "disagree": 0}, "on_each_pair's_order": {"agree": 6, "disagree": 0}}, "r²SCAN against r²SCAN+rVV10": {"on_each_member's_sign": {"agree": 4, "disagree": 0}, "on_each_pair's_order": {"agree": 6, "disagree": 0}, "mean_difference": 0.0225, "mean_absolute_difference_as_percent_of_the_mean_size": 0.5, "mean_absolute_difference_in_changes_between_members_as_percent_of_their_mean_size": 1.4}, "PBEsol against r²SCAN+rVV10": {"on_each_member's_sign": {"agree": 4, "disagree": 0}, "on_each_pair's_order": {"agree": 6, "disagree": 0}, "mean_difference": -0.617, "mean_absolute_difference_as_percent_of_the_mean_size": 14.9, "mean_absolute_difference_in_changes_between_members_as_percent_of_their_mean_size": 21.2}, "LDA against r²SCAN+rVV10": {"on_each_member's_sign": {"agree": 4, "disagree": 0}, "on_each_pair's_order": {"agree": 6, "disagree": 0}, "mean_difference": -0.478, "mean_absolute_difference_as_percent_of_the_mean_size": 11.5, "mean_absolute_difference_in_changes_between_members_as_percent_of_their_mean_size": 2.6}, "HSE06 against r²SCAN+rVV10": {"on_each_member's_sign": {"agree": 4, "disagree": 0}, "on_each_pair's_order": {"agree": 6, "disagree": 0}, "mean_difference": 0.768, "mean_absolute_difference_as_percent_of_the_mean_size": 18.5, "mean_absolute_difference_in_changes_between_members_as_percent_of_their_mean_size": 4.2}}}, {"quantity": "the barrier to uniform reversal by the layered hexagonal structure, in meV per formula unit", "methods_and_checks": ["DFT, from structures that the learned potential PET-MAD proposed. Each semilocal functional has its own relaxations, and any other method is a single point on those of r²SCAN+rVV10. A barrier is its top over the starting state, so it leaves out the larger climb from any lower structure on the way. Barriers have no measured values. The nearest checks against measurements follow, for r²SCAN+rVV10. The steepest slope of a uniform reversal's energy against its polarisation, in stress-free cells, against alloy films' coercive fields: 4.0 times as large on 9 values (mark 50%). This missed our marks. In clamped AlScN it's 6 times. Films switch by nuclei and moving walls. That slope's relative changes, against those of coercive fields: the changes are 39% off; 12 of 14 go the right way. This met our marks."], "members": [{"member": "n = 0 (Al48N48)", "r²SCAN+rVV10": 226.2, "r²SCAN": 234.8, "PBEsol": 194.5, "LDA": 194.1, "HSE06": 223.6, "RPA@r²SCAN": 243.0}, {"member": "n = 4 (Al44Y4N48)", "r²SCAN+rVV10": 287.1, "r²SCAN": 295.9, "PBEsol": 240.0, "LDA": 242.9, "HSE06": 279.1}, {"member": "n = 8 (Al40Y8N48)", "r²SCAN+rVV10": 303.5, "r²SCAN": 311.3, "PBEsol": 252.4, "LDA": 257.7, "HSE06": 293.8}, {"member": "n = 12 (Al36Y12N48)", "r²SCAN+rVV10": 310.0, "r²SCAN": 316.9, "PBEsol": 256.2, "LDA": 263.4, "HSE06": 298.3}], "agreement": {"margin": 2.0, "all methods": {"on_each_member's_sign": {"agree": 4, "disagree": 0}, "on_each_pair's_order": {"agree": 6, "disagree": 0}}, "r²SCAN against r²SCAN+rVV10": {"on_each_member's_sign": {"agree": 4, "disagree": 0}, "on_each_pair's_order": {"agree": 6, "disagree": 0}, "mean_difference": 8.02, "mean_absolute_difference_as_percent_of_the_mean_size": 2.8, "mean_absolute_difference_in_changes_between_members_as_percent_of_their_mean_size": 2.4}, "PBEsol against r²SCAN+rVV10": {"on_each_member's_sign": {"agree": 4, "disagree": 0}, "on_each_pair's_order": {"agree": 6, "disagree": 0}, "mean_difference": -45.9, "mean_absolute_difference_as_percent_of_the_mean_size": 16.3, "mean_absolute_difference_in_changes_between_members_as_percent_of_their_mean_size": 26.3}, "LDA against r²SCAN+rVV10": {"on_each_member's_sign": {"agree": 4, "disagree": 0}, "on_each_pair's_order": {"agree": 6, "disagree": 0}, "mean_difference": -42.2, "mean_absolute_difference_as_percent_of_the_mean_size": 15.0, "mean_absolute_difference_in_changes_between_members_as_percent_of_their_mean_size": 16.8}, "HSE06 against r²SCAN+rVV10": {"on_each_member's_sign": {"agree": 4, "disagree": 0}, "on_each_pair's_order": {"agree": 6, "disagree": 0}, "mean_difference": -8.0, "mean_absolute_difference_as_percent_of_the_mean_size": 2.8, "mean_absolute_difference_in_changes_between_members_as_percent_of_their_mean_size": 10.8}}}, {"quantity": "the barrier on the lowest free path found, in meV per formula unit", "methods_and_checks": ["DFT, from structures that the learned potential PET-MAD proposed. Each semilocal functional has its own relaxations, and any other method is a single point on those of r²SCAN+rVV10. A barrier is its top over the starting state, so it leaves out the larger climb from any lower structure on the way. On a free path the rows of atoms needn't reverse in step, so its barrier depends on the cell's size. The main method is r²SCAN+rVV10. The other methods have only the saddle that is highest in the main one. Barriers have no measured values. The nearest checks against measurements follow, for r²SCAN+rVV10. The steepest slope of a uniform reversal's energy against its polarisation, in stress-free cells, against alloy films' coercive fields: 4.0 times as large on 9 values (mark 50%). This missed our marks. In clamped AlScN it's 6 times. Films switch by nuclei and moving walls. That slope's relative changes, against those of coercive fields: the changes are 39% off; 12 of 14 go the right way. This met our marks."], "members": [{"member": "n = 0 (Al48N48)", "r²SCAN+rVV10": 95.0, "r²SCAN": 91.4, "PBEsol": 92.5, "LDA": 96.0, "HSE06": 92.0}, {"member": "n = 4 (Al44Y4N48)", "r²SCAN+rVV10": 82.9, "r²SCAN": 78.5, "PBEsol": 82.1, "LDA": 85.8, "HSE06": 79.5}, {"member": "n = 8 (Al40Y8N48)", "r²SCAN+rVV10": 76.5, "r²SCAN": 73.6, "PBEsol": 74.2, "LDA": 77.2, "HSE06": 73.0}, {"member": "n = 12 (Al36Y12N48)", "r²SCAN+rVV10": 78.6, "r²SCAN": 74.8, "PBEsol": 75.6, "LDA": 79.2, "HSE06": 74.0}], "agreement": {"margin": 2.0, "all methods": {"on_each_member's_sign": {"agree": 4, "disagree": 0}, "on_each_pair's_order": {"agree": 5, "disagree": 0, "too_close_to_tell": 1}}, "r²SCAN against r²SCAN+rVV10": {"on_each_member's_sign": {"agree": 4, "disagree": 0}, "on_each_pair's_order": {"agree": 5, "disagree": 0, "too_close_to_tell": 1}, "mean_difference": -3.68, "mean_absolute_difference_as_percent_of_the_mean_size": 4.4, "mean_absolute_difference_in_changes_between_members_as_percent_of_their_mean_size": 7.9}, "PBEsol against r²SCAN+rVV10": {"on_each_member's_sign": {"agree": 4, "disagree": 0}, "on_each_pair's_order": {"agree": 5, "disagree": 0, "too_close_to_tell": 1}, "mean_difference": -2.15, "mean_absolute_difference_as_percent_of_the_mean_size": 2.6, "mean_absolute_difference_in_changes_between_members_as_percent_of_their_mean_size": 11.4}, "LDA against r²SCAN+rVV10": {"on_each_member's_sign": {"agree": 4, "disagree": 0}, "on_each_pair's_order": {"agree": 5, "disagree": 0, "too_close_to_tell": 1}, "mean_difference": 1.3, "mean_absolute_difference_as_percent_of_the_mean_size": 1.6, "mean_absolute_difference_in_changes_between_members_as_percent_of_their_mean_size": 12.0}, "HSE06 against r²SCAN+rVV10": {"on_each_member's_sign": {"agree": 4, "disagree": 0}, "on_each_pair's_order": {"agree": 5, "disagree": 0, "too_close_to_tell": 1}, "mean_difference": -3.62, "mean_absolute_difference_as_percent_of_the_mean_size": 4.4, "mean_absolute_difference_in_changes_between_members_as_percent_of_their_mean_size": 8.2}}}, {"quantity": "the polarisation that reverses by the layered hexagonal structure, in μC/cm²", "methods_and_checks": ["DFT, from structures that the learned potential PET-MAD proposed. Each semilocal functional has its own relaxations, and any other method is a single point on those of r²SCAN+rVV10. The nearest checks against measurements follow, for r²SCAN+rVV10. The polarisation, against the remanent one of AlScN, AlBN, AlYN, AlGdN, GaScN and ZnMgO films: 7% off on 15 values (mark 10%); the changes are 37% off; 6 of 6 go the right way. This met our marks."], "members": [{"member": "n = 0 (Al48N48)", "r²SCAN+rVV10": 135.0, "r²SCAN": 134.7, "PBEsol": 133.8, "LDA": 136.0}, {"member": "n = 4 (Al44Y4N48)", "r²SCAN+rVV10": 127.7, "r²SCAN": 127.5, "PBEsol": 126.6, "LDA": 128.5}, {"member": "n = 8 (Al40Y8N48)", "r²SCAN+rVV10": 118.6, "r²SCAN": 118.4, "PBEsol": 117.5, "LDA": 119.2}, {"member": "n = 12 (Al36Y12N48)", "r²SCAN+rVV10": 112.4, "r²SCAN": 112.2, "PBEsol": 111.3, "LDA": 112.9}], "agreement": {"margin": 0.3, "all methods": {"on_each_member's_sign": {"agree": 4, "disagree": 0}, "on_each_pair's_order": {"agree": 6, "disagree": 0}}, "r²SCAN against r²SCAN+rVV10": {"on_each_member's_sign": {"agree": 4, "disagree": 0}, "on_each_pair's_order": {"agree": 6, "disagree": 0}, "mean_difference": -0.225, "mean_absolute_difference_as_percent_of_the_mean_size": 0.2, "mean_absolute_difference_in_changes_between_members_as_percent_of_their_mean_size": 0.4}, "PBEsol against r²SCAN+rVV10": {"on_each_member's_sign": {"agree": 4, "disagree": 0}, "on_each_pair's_order": {"agree": 6, "disagree": 0}, "mean_difference": -1.12, "mean_absolute_difference_as_percent_of_the_mean_size": 0.9, "mean_absolute_difference_in_changes_between_members_as_percent_of_their_mean_size": 0.4}, "LDA against r²SCAN+rVV10": {"on_each_member's_sign": {"agree": 4, "disagree": 0}, "on_each_pair's_order": {"agree": 6, "disagree": 0}, "mean_difference": 0.725, "mean_absolute_difference_as_percent_of_the_mean_size": 0.6, "mean_absolute_difference_in_changes_between_members_as_percent_of_their_mean_size": 2.2}}}]}